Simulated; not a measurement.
{"material": "amorphous Si₃₈As₂₉Se₃₃", "nominal_atomic_percent": {"As": 29.0, "Se": 33.0, "Si": 38.0}, "how_its_cells_were_made": "A learned potential (a NEP) cooled 6 melts of about 100 atoms (starting temperature 1200 K) at 0.7 K/ps, under 0.3 GPa, and another, PET-MAD, annealed them. VASP, in r²SCAN+rVV10 without spin, then relaxed each glass's atoms and volume at 0 K. The melts were cooled under a load, which was chosen to bring six trial glasses near their measured densities. So fast a quench leaves more disorder than a real glass has, and the composition may really crystallise or unmix.", "cell": "Number 1 of 6. One cell's values scatter about the glass's.", "atoms_in_the_cell": {"As": 28, "Se": 32, "Si": 37}, "structure": {"method": "A learned potential's quench, last relaxed in r²SCAN+rVV10 by our DFT code.", "cubic_cell_side_angstrom": 13.688, "positions_angstrom": {"As": [[12.3, 5.09, 12.12], [3.32, 11.84, 2.15], [9.76, 4.55, 7.08], [8.31, 8.15, 11.37], [10.79, 13.62, 8.72], [5.97, 1.54, 6.62], [3.41, 8.09, 3.4], [5.1, 8.51, 6.95], [11.64, 1.96, 9.82], [0.06, 7.07, 12.47], [10.6, 6.18, 0.04], [9.11, 9.96, 4.92], [3.62, 0.65, 2.03], [5.37, 6.65, 3.44], [6.13, 7.7, 10.45], [3.22, 13.46, 12.19], [5.34, 10.2, 12.73], [5.08, 0.47, 0.01], [4.44, 13.52, 5.64], [13.1, 2.51, 7.97], [3.4, 6.04, 4.78], [8.75, 1.2, 7.97], [3.02, 9.14, 10.1], [1.6, 8.4, 6.3], [6.05, 2.85, 4.51], [3.52, 9.65, 5.4], [12.08, 1.62, 5.87], [3.98, 11.18, 9.04]], "Se": [[3.84, 7.1, 13.44], [1.53, 9.89, 13.27], [11.19, 7.84, 9.51], [0.09, 11.95, 10.58], [11.36, 10.05, 12.68], [11.62, 6.92, 3.69], [8.83, 1.22, 2.31], [6.95, 5.04, 13.3], [0.82, 6.38, 9.18], [0.22, 9.67, 3.13], [6.51, 13.3, 10.62], [13.65, 12.94, 0.37], [1.06, 5.65, 1.62], [13.32, 5.39, 6.02], [8.55, 4.81, 3.12], [2.22, 3.99, 12.03], [11.24, 12.28, 3.25], [5.06, 2.62, 10.17], [2.66, 3.85, 7.55], [8.22, 13.02, 5.45], [5.89, 5.15, 7.68], [9.18, 4.73, 10.58], [1.46, 2.73, 4.1], [8.61, 7.63, 5.43], [1.84, 0.32, 8.13], [12.13, 10.51, 6.48], [10.07, 12.8, 10.89], [4.06, 3.85, 1.66], [0.86, 12.84, 4.68], [11.96, 3.43, 2.64], [7.98, 8.01, 1.61], [8.15, 10.4, 8.7]], "Si": [[10.68, 5.3, 2.42], [7.73, 10.19, 12.46], [4.79, 3.13, 7.92], [13.05, 3.49, 4.72], [5.39, 0.7, 3.64], [8.12, 11.68, 10.64], [12.91, 11.26, 4.43], [2.69, 7.62, 8.29], [10.23, 10.25, 2.74], [0.77, 9.95, 9.69], [0.57, 10.24, 7.37], [9.81, 2.42, 6.07], [12.05, 8.11, 0.09], [8.44, 2.68, 4.06], [13.4, 11.14, 12.68], [6.42, 8.09, 5.01], [5.39, 6.16, 11.99], [4.08, 4.62, 10.79], [1.32, 12.41, 6.86], [11.98, 8.72, 2.36], [2.11, 12.08, 0.15], [9.7, 3.15, 8.99], [6.97, 11.36, 2.22], [6.77, 10.29, 4.28], [3.81, 5.57, 8.6], [6.19, 11.91, 5.9], [4.75, 11.91, 11.17], [5.98, 10.57, 7.86], [2.81, 5.16, 0.22], [2.45, 4.58, 3.13], [8.59, 10.21, 1.03], [5.24, 11.88, 0.75], [11.27, 5.58, 9.97], [8.28, 6.87, 13.34], [13.31, 7.99, 10.3], [11.99, 4.59, 7.8], [7.46, 13.37, 3.27]]}}, "density": {"method": "The volume that VASP's r²SCAN+rVV10 gave after the learned potential's quench.", "known_error": "It was about 4% under the measured density in 32 chalcogenide glasses and films.", "g_per_cm3": 3.67}, "thermal_conductivity": {"method": "Calculated by the harmonic theory of Allen and Feldman, in r²SCAN+rVV10 without spin, by our plane-wave PAW DFT code. That relaxed the cell's atoms again at its volume, to 0.003 eV/Å, and found its force constants by perturbation theory, at 300 eV and Γ. They were interpolated to 4×4×4 wavevectors. The long-ranged forces of the Born charges are left out in this cell, where the filled and empty levels at that k-point, which may be a defect's, lie within 0.5 eV, and the levels there are smeared by 0.05 eV. A mode's diffusivity sums its couplings to the others by the heat flux, and we gave that sum's delta function a Gaussian's standard deviation of 0.62 meV, which is four spacings of the lower half of the modes. The modes have Bose–Einstein statistics, and the structure is frozen at every temperature. Anharmonicity, the long free paths of sound waves, any electrons' heat and a film's interfaces are left out.", "known_error": "It usually reads low, and it failed its check on changes. For about 35 chalcogenide glasses and films at room temperature, it gave a median of about 0.75 of the measured value, and 0.6 to 1.15 for eight in ten. Most bulk selenides read about 0.7, as did Ge₂Sb₂Te₅, the best-measured film, while one laboratory's films and two Te-rich glasses mostly read high. It followed the changes among bulk Ge–Ga–Se glasses, but among like tellurides it did worse than assuming none. Other temperatures are unchecked, and many such glasses soften or crystallise below 600 K.", "at_300_k_w_per_m_k": 0.178, "along_x_y_and_z_at_300_k_w_per_m_k": [0.173, 0.143, 0.217], "by_temperature_w_per_m_k": {"100 K": 0.15, "150 K": 0.164, "200 K": 0.171, "250 K": 0.175, "300 K": 0.178, "400 K": 0.181, "500 K": 0.182, "600 K": 0.183}}, "run_times": ["r²SCAN+rVV10 relaxation, perturbation theory and Allen–Feldman sums in our DFT code (97 atoms): 562 s on 16 vCPUs (AMD EPYC)."]}